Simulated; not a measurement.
{"material": "amorphous SiO₂/largely crystalline HfO₂ with an oxide layer of 75% Nb and 25% Th", "family": "dipole layers between amorphous silica and largely crystalline hafnia", "design": {"dopant": "Nb", "codopant": "Th", "share": 25}, "added_cations_1e14_per_cm2": {"Nb": 5.44, "Th": 1.81}, "method": "Learned potentials made this structure. NEP89 quenched the two films, and PET-MAD relaxed them, and then, with every mass set to 25 u, melted the middle of the stack at 5000 K, held it at 3200 K for 4.5 ps, cooled it to 1400 K in 9 ps and then to 100 K, and relaxed it. r²SCAN at 500 eV (PAW, Γ point, dipole correction) then relaxed it for up to 12 steps, towards 0.12 eV/Å. Atoms tagged 0 stayed where the potentials put them, and those tagged 2 moved as one body. The undoped stacks' and crystalline oxides' values were calculated beforehand in the DFT code, with the same PAW files. A threshold shift is the vacuum step of a blank, which is the same stack with a layer of HfO₂, less this stack's.", "check_against_measurements": "This method missed its check: for six elements, differences between mean shifts were 0.32 V off, where 0.25 was allowed and predicting no change gives 0.44. That supports a large change's direction, and not its size. The other quantities are unchecked. No measured shift was compared for Nb. No measured shift was compared for Th.", "limits": "There is no silicon channel, gate metal or fixed charge, and the layer was put at the interface by hand. The potentials have no explicit long-range electrostatics. PET-MAD's energies favour large dipoles more than r²SCAN's do, so it probably exaggerates differences between layers. The slab's free faces can set its gap. The melt's height is fixed by an assumed volume for each oxide, which the added thickness mostly repeats.", "note": "This is one small glass. Its step scatters from glass to glass by 0.6 to 1.2 V, depending on the layer, so only the mean of many is a prediction. A state's shares are as the DFT code divides it among the atoms, and another division would give other shares.", "zero_of_the_shifts": "The blank only adds HfO₂ to HfO₂, which should shift nothing, yet its vacuum step lies 0.26 ± 0.05 V from that of the stack with no layer, for an unknown cause. So the zero of these shifts is unsure by about that much, and those from the blank were mostly more negative than the measured ones. This layer's mean shift is negative from the blank and positive from the stack with no layer, so the calculation doesn't show which way it moves a threshold.", "threshold_shift_of_all_cells_V": {"mean": -0.131, "standard_error": 0.058, "cells": 126, "mean_from_the_stack_with_no_layer": 0.15}, "r2SCAN": {"vacuum_step_hafnia_less_silica_eV": -0.605, "slab_gap_eV": 2.74, "highest_filled_state_shares": {"O": 0.94, "Si": 0.0, "Hf": 0.06, "Nb": 0.0, "Th": 0.0}, "lowest_empty_state_shares": {"O": 0.33, "Si": 0.03, "Hf": 0.0, "Nb": 0.63, "Th": 0.02}, "threshold_shift_V": -1.301, "largest_force_left_eV_per_angstrom": 0.077, "dopants": {"Nb": {"effective_coordination_number": 4.71, "oxygen_bond_angstrom": 1.919, "share_of_its_oxygens_on_Si": 0.31, "share_of_its_oxygens_on_Hf": 0.46}, "Th": {"effective_coordination_number": 5.26, "oxygen_bond_angstrom": 2.305, "share_of_its_oxygens_on_Si": 0.4, "share_of_its_oxygens_on_Hf": 0.2}}, "Si_O_Si_bridges": 42, "oxygens_on_one_Si": 12, "O_O_bonds": 0}, "structure_from_the_learned_potentials": {"cell_angstrom": [10.5, 10.5, 30.0], "elements": "O O O O O Si O Si O O O O Si O Si O Si O Si O O O O Si O Si Si Si O Si O O O Si O Si Si O Si Si O O Si O O Si O Si O O O O O O O Si Si O O O O Si O O O O O O Si O O Si O Hf O O O O Hf Hf O O Hf O O Hf O O Hf O Hf O O O O O Hf O Hf O O O O O O O Hf O O O Hf Hf Hf O O Hf O Hf Hf O O O Hf Hf Hf O O O O O O Hf Hf Hf O O Hf O O O O O O Hf O O O Nb Nb Th O O O O O O O O O O O O O O O Th Nb O Nb Nb Nb", "tags": "000101110101011001100000000101101110000000101101110011000101111110111101122221211211221121212222121122221221211221121212221111222112111211111212111111111111111111111111111", "positions_angstrom": [[1.98, 3.914, 8.004], [7.871, 2.614, 8.122], [5.545, 5.747, 6.626], [4.259, 7.508, 9.491], [4.013, 0.08, 6.046], [3.494, 3.248, 13.456], [0.365, 5.068, 10.132], [0.693, 4.047, 13.566], [9.98, 6.447, 5.244], [7.916, 1.381, 14.595], [4.756, 4.007, 8.393], [6.485, 0.67, 11.909], [0.583, 4.335, 8.733], [6.261, 8.933, 10.536], [3.227, 7.845, 10.689], [0.914, 9.46, 8.983], [7.845, 2.907, 6.507], [9.291, 9.275, 15.69], [2.091, 10.418, 9.572], [8.814, 4.104, 5.985], [8.344, 1.584, 5.671], [6.611, 7.559, 8.303], [1.002, 4.284, 5.59], [5.262, 9.753, 6.662], [1.362, 9.98, 6.469], [8.335, 0.04, 6.194], [10.143, 5.045, 6.084], [8.197, 2.881, 14.091], [5.351, 8.254, 6.038], [4.772, 5.92, 12.28], [9.737, 3.293, 13.578], [2.798, 0.661, 8.297], [1.135, 4.75, 14.988], [7.237, 9.806, 11.48], [0.811, 5.299, 12.555], [9.176, 7.733, 5.882], [5.084, 4.227, 6.824], [10.095, 8.07, 7.179], [2.203, 3.553, 6.416], [0.196, 9.522, 7.534], [6.27, 3.27, 6.256], [4.989, 9.603, 8.249], [5.991, 2.195, 12.052], [9.394, 0.018, 7.449], [8.784, 2.429, 10.826], [5.812, 4.174, 9.773], [2.123, 1.965, 6.111], [0.623, 6.224, 11.241], [8.596, 10.178, 10.551], [5.32, 5.315, 10.854], [6.756, 10.362, 6.533], [8.835, 9.25, 5.265], [1.899, 6.976, 10.579], [7.766, 9.053, 12.781], [10.26, 2.956, 8.906], [2.582, 0.539, 6.698], [6.294, 7.138, 6.755], [2.959, 9.467, 10.571], [7.734, 7.048, 6.074], [3.944, 7.311, 12.039], [7.479, 4.435, 9.63], [5.519, 7.152, 14.83], [6.421, 6.267, 15.907], [9.034, 6.477, 14.387], [1.896, 3.0, 13.169], [10.331, 5.324, 7.687], [5.753, 2.751, 10.54], [10.088, 7.372, 11.636], [8.611, 3.214, 9.402], [7.052, 3.11, 12.915], [3.7, 4.014, 6.007], [5.564, 8.418, 9.189], [10.148, 0.358, 12.716], [1.818, 7.331, 23.228], [5.316, 0.648, 24.756], [0.068, 0.962, 22.93], [5.315, 3.455, 24.694], [1.884, 2.749, 21.014], [8.819, 2.081, 23.223], [0.076, 8.682, 17.245], [2.228, 2.211, 17.377], [1.816, 0.648, 24.751], [3.72, 3.555, 20.636], [3.809, 7.667, 19.138], [5.32, 8.708, 24.702], [5.319, 7.332, 23.233], [1.256, 7.576, 14.522], [1.536, 10.315, 20.865], [3.569, 9.997, 24.328], [1.769, 7.563, 21.057], [0.07, 9.999, 24.326], [6.982, 7.42, 19.135], [3.568, 0.963, 22.936], [8.818, 5.896, 24.753], [5.313, 5.895, 24.756], [7.072, 8.74, 22.751], [1.501, 0.597, 18.462], [0.068, 6.215, 22.934], [5.325, 0.946, 19.133], [5.491, 7.495, 21.179], [1.816, 5.895, 24.749], [3.568, 6.215, 22.933], [1.814, 3.455, 24.689], [7.067, 6.216, 22.941], [8.86, 7.199, 17.128], [3.561, 3.485, 22.739], [0.065, 4.744, 24.318], [1.65, 8.889, 18.923], [0.068, 8.735, 22.748], [0.687, 5.039, 19.522], [0.05, 3.522, 20.553], [3.564, 4.745, 24.32], [5.317, 2.081, 23.227], [10.319, 7.447, 19.088], [8.761, 4.764, 20.58], [7.069, 9.998, 24.332], [3.407, 0.322, 19.126], [1.817, 2.08, 23.22], [7.039, 8.865, 20.613], [1.821, 8.706, 24.697], [8.817, 3.457, 24.692], [0.063, 3.486, 22.735], [1.894, 6.657, 19.15], [5.232, 6.286, 19.648], [0.094, 8.933, 20.584], [5.336, 2.232, 21.074], [7.066, 3.489, 22.741], [7.068, 0.966, 22.942], [8.82, 8.707, 24.705], [8.779, 4.776, 17.546], [5.37, 4.83, 21.09], [7.066, 4.746, 24.325], [6.998, 3.711, 20.696], [3.267, 9.213, 20.466], [8.755, 7.562, 21.044], [8.823, 0.649, 24.753], [8.674, 6.277, 19.21], [8.755, 2.264, 21.052], [4.328, 2.833, 18.814], [9.958, 10.067, 18.71], [3.348, 5.285, 19.707], [3.577, 8.739, 22.746], [6.708, 4.844, 18.916], [8.819, 7.334, 23.234], [1.214, 10.196, 16.753], [1.406, 7.006, 17.085], [7.22, 10.264, 18.947], [7.444, 3.334, 17.438], [9.926, 0.904, 11.058], [9.783, 8.53, 13.528], [3.937, 6.854, 15.132], [3.822, 4.777, 12.955], [8.801, 10.17, 20.898], [8.366, 1.676, 17.297], [1.232, 0.989, 10.448], [5.781, 3.395, 16.759], [5.968, 8.665, 15.074], [5.252, 9.952, 20.571], [3.727, 3.078, 15.034], [5.508, 0.686, 17.16], [7.1, 2.318, 19.188], [3.089, 4.978, 16.988], [10.437, 1.983, 19.173], [8.0, 3.908, 15.379], [4.502, 2.224, 12.713], [7.187, 10.34, 16.054], [8.257, 5.923, 15.906], [5.854, 6.408, 13.393], [3.67, 3.26, 16.942], [2.147, 6.317, 15.487], [8.725, 0.97, 19.479]]}, "structure_after_r2SCAN": {"cell_angstrom": [10.5, 10.5, 30.0], "elements": "O O O O O Si O Si O O O O Si O Si O Si O Si O O O O Si O Si Si Si O Si O O O Si O Si Si O Si Si O O Si O O Si O Si O O O O O O O Si Si O O O O Si O O O O O O Si O O Si O Hf O O O O Hf Hf O O Hf O O Hf O O Hf O Hf O O O O O Hf O Hf O O O O O O O Hf O O O Hf Hf Hf O O Hf O Hf Hf O O O Hf Hf Hf O O O O O O Hf Hf Hf O O Hf O O O O O O Hf O O O Nb Nb Th O O O O O O O O O O O O O O O Th Nb O Nb Nb Nb", "tags": "000101110101011001100000000101101110000000101101110011000101111110111101122221211211221121212222121122221221211221121212221111222112111211111212111111111111111111111111111", "positions_angstrom": [[1.98, 3.914, 8.004], [7.871, 2.614, 8.122], [5.545, 5.747, 6.626], [4.259, 7.476, 9.452], [4.013, 0.08, 6.046], [3.468, 3.162, 13.392], [0.312, 5.058, 10.124], [0.686, 4.006, 13.498], [9.98, 6.447, 5.244], [7.954, 1.314, 14.502], [4.756, 4.007, 8.393], [6.499, 0.636, 11.873], [0.583, 4.335, 8.733], [6.236, 8.902, 10.541], [3.221, 7.793, 10.648], [0.914, 9.46, 8.983], [7.845, 2.907, 6.507], [9.221, 9.165, 15.667], [2.105, 10.408, 9.576], [8.814, 4.104, 5.985], [8.344, 1.584, 5.671], [6.611, 7.559, 8.303], [1.002, 4.284, 5.59], [5.262, 9.753, 6.662], [1.362, 9.98, 6.469], [8.335, 0.04, 6.194], [10.143, 5.045, 6.084], [8.195, 2.825, 14.022], [5.351, 8.254, 6.038], [4.744, 5.861, 12.27], [9.722, 3.267, 13.489], [2.798, 0.661, 8.297], [1.12, 4.673, 14.933], [7.249, 9.77, 11.454], [0.831, 5.286, 12.52], [9.176, 7.733, 5.882], [5.084, 4.227, 6.824], [10.095, 8.07, 7.179], [2.203, 3.553, 6.416], [0.196, 9.522, 7.534], [6.27, 3.27, 6.256], [4.989, 9.603, 8.249], [5.989, 2.154, 11.999], [9.394, 0.018, 7.449], [8.768, 2.385, 10.804], [5.82, 4.151, 9.765], [2.123, 1.965, 6.111], [0.62, 6.216, 11.216], [8.585, 10.144, 10.502], [5.304, 5.266, 10.85], [6.756, 10.362, 6.533], [8.835, 9.25, 5.265], [1.895, 6.926, 10.499], [7.779, 9.007, 12.745], [10.26, 2.956, 8.906], [2.582, 0.539, 6.698], [6.294, 7.138, 6.755], [2.961, 9.42, 10.549], [7.734, 7.048, 6.074], [3.902, 7.24, 12.005], [7.486, 4.436, 9.629], [5.498, 7.091, 14.814], [6.399, 6.19, 15.873], [9.022, 6.427, 14.362], [1.871, 2.954, 13.063], [10.331, 5.324, 7.687], [5.781, 2.704, 10.481], [10.12, 7.387, 11.618], [8.609, 3.21, 9.408], [7.028, 3.078, 12.871], [3.7, 4.014, 6.007], [5.555, 8.407, 9.184], [10.122, 0.318, 12.656], [1.728, 7.195, 23.167], [5.225, 0.512, 24.695], [-0.023, 0.826, 22.868], [5.224, 3.32, 24.633], [1.802, 2.611, 20.947], [8.728, 1.945, 23.162], [0.021, 8.54, 17.215], [2.17, 2.091, 17.331], [1.725, 0.513, 24.69], [3.636, 3.42, 20.57], [3.718, 7.544, 19.105], [5.229, 8.573, 24.641], [5.229, 7.196, 23.171], [1.223, 7.5, 14.536], [1.447, 10.196, 20.806], [3.478, 9.861, 24.266], [1.686, 7.438, 21.012], [-0.021, 9.863, 24.264], [6.892, 7.294, 19.079], [3.477, 0.827, 22.875], [8.728, 5.76, 24.692], [5.223, 5.759, 24.694], [6.982, 8.604, 22.69], [1.43, 0.475, 18.396], [-0.023, 6.079, 22.873], [5.244, 0.824, 19.062], [5.401, 7.362, 21.116], [1.726, 5.759, 24.688], [3.477, 6.08, 22.872], [1.724, 3.32, 24.627], [6.977, 6.08, 22.879], [8.798, 7.079, 17.106], [3.471, 3.349, 22.677], [-0.025, 4.609, 24.257], [1.562, 8.765, 18.881], [-0.023, 8.6, 22.686], [0.614, 4.904, 19.496], [-0.03, 3.384, 20.497], [3.473, 4.609, 24.259], [5.226, 1.945, 23.166], [10.251, 7.311, 19.06], [8.676, 4.62, 20.51], [6.979, 9.862, 24.271], [3.326, 0.194, 19.075], [1.726, 1.944, 23.159], [6.944, 8.737, 20.549], [1.731, 8.571, 24.636], [8.726, 3.321, 24.631], [-0.028, 3.35, 22.674], [1.812, 6.527, 19.133], [5.14, 6.154, 19.587], [0.008, 8.816, 20.536], [5.25, 2.101, 21.008], [6.975, 3.354, 22.68], [6.978, 0.83, 22.881], [8.729, 8.572, 24.644], [8.735, 4.649, 17.5], [5.28, 4.7, 21.021], [6.976, 4.61, 24.264], [6.909, 3.581, 20.64], [3.187, 9.092, 20.418], [8.66, 7.427, 20.982], [8.732, 0.514, 24.692], [8.595, 6.16, 19.168], [8.663, 2.123, 20.99], [4.28, 2.718, 18.746], [9.877, 9.936, 18.645], [3.264, 5.143, 19.634], [3.486, 8.603, 22.685], [6.639, 4.71, 18.851], [8.729, 7.199, 23.172], [1.154, 10.056, 16.702], [1.36, 6.859, 17.069], [7.136, 10.143, 18.879], [7.37, 3.241, 17.387], [9.927, 0.862, 11.004], [9.778, 8.485, 13.547], [3.912, 6.818, 15.129], [3.812, 4.711, 12.959], [8.711, 10.04, 20.833], [8.296, 1.562, 17.244], [1.265, 0.976, 10.458], [5.733, 3.318, 16.656], [5.959, 8.601, 15.034], [5.175, 9.822, 20.504], [3.671, 2.898, 14.96], [5.428, 0.622, 17.09], [7.031, 2.195, 19.126], [3.081, 4.841, 16.889], [10.348, 1.858, 19.108], [7.979, 3.823, 15.321], [4.484, 2.167, 12.621], [7.141, 10.31, 15.986], [8.232, 5.814, 15.852], [5.824, 6.367, 13.367], [3.627, 3.111, 16.868], [2.136, 6.226, 15.473], [8.642, 0.848, 19.412]]}, "run_times": ["melt and quench of 2 cells with the learned potential PET-MAD, 64 runs (171 atoms): 2,318 to 5,538 s each on 4 vCPUs (AMD EPYC, Intel Xeon).", "r²SCAN relaxation, 128 runs (171 atoms): 137 to 704 s each on 16 vCPUs (AMD EPYC, Intel Xeon).", "HSE06 single point, 4 runs (171 atoms): 494 to 1,164 s each on 16 vCPUs (AMD EPYC, Intel Xeon)."]}